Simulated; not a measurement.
{"formula": "LiEu2(CN2)Br3", "space_group": "Fd-3m", "property": "Mössbauer parameters", "of": {"nucleus": "151Eu"}, "method": {"name": "r²SCAN", "program": "dft", "known_error": "In our tests its isomer shifts missed 26 measured ones by 1.3 mm/s on average, of a range of 14."}, "notes": ["The parameters are for atoms at rest. Velocities are for the γ ray of 21.54 keV. The coupling is eQVzz, for the ground level's tabulated quadrupole moment Q of +903 mb (Stone, IAEA, INDC(NDS)-0833, 2021).", "The isomer shift is against EuF₃, from the density at the nucleus by a straight line that is fitted to the measured shifts of 26 sites. It spreads the shifts of Eu(II) about half as widely again as they are measured. For Eu(III) it has held only in oxides and a fluoride. Beside Cl and Br, r²SCAN left that ion partly divalent, and its shift 4 mm/s too low. We haven't compared this nucleus's calculated couplings with measured ones.", "Spin–orbit coupling is left out, which can move the gradients at and beside Eu. In our tests it moved some heavy elements' by next to nothing, and Bi's in Bi₂Se₃ by over half.", "The gradients are those of the magnetic state, whose order, uneven filling of the orbitals or slight distortion can give a site a gradient or an asymmetry that the structure's symmetry forbids.", "The remaining notes are on the crystal's structure and ground state.", "r²SCAN can make the volume of a compound of divalent Eu 5% too small.", "r²SCAN puts europium's filled 4f states too high, so the real gap may be much wider than r²SCAN's.", "r²SCAN can choose the wrong magnetic order, or give one to a crystal that really has none."], "structure": {"origin_choice": 2, "cell": {"a": 14.504}, "sites": [["Li", "16c", 0, 0, 0], ["Eu", "32e", 0.2781, 0.2781, 0.2781], ["C", "16d", 0.5, 0.5, 0.5], ["N", "32e", 0.4512, 0.4512, 0.4512], ["Br", "48f", 0.3224, 0.125, 0.125]], "relaxed_in": "r²SCAN", "starting_structure": "a calculated one from the Materials Project"}, "values": {"sites": {"Eu": {"isomer_shift_mm_per_s": -13.6, "quadrupole_coupling_mm_per_s": -15.32, "Vzz_1e21_V_per_m2": -12.2, "asymmetry": 0, "Vzz_axis": "along ⟨111⟩"}}}, "ground_state": {"method": "r²SCAN", "program": "dft", "energy_above_hull_meV_per_atom": 0, "magnetic_order": "ferromagnetic"}, "notes_on_the_results": {"notes": ["No hyperfine field is given, since in our tests at Eu and Gd its contact part was 3 to 8 times the whole measured field."]}, "run_times": {"this_property": ["r²SCAN single point with electric field gradients (36 atoms, 4×4×4 k-mesh, spin-polarised): 40 s on 16 vCPUs (AMD EPYC)."]}}